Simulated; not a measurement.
{"formula": "C13H16O2", "space_group": "C2", "property": "electric field gradients and quadrupole couplings", "method": {"name": "r²SCAN+rVV10", "program": "dft", "known_error": "In our tests on 74 crystals, 83 quadrupole couplings of various elements lay typically 10% from the measured ones, and within 25% four times in five, though small ones can be far off."}, "notes": ["The gradients are for atoms at rest. Vzz is the tensor's principal value of largest size. A coupling is the size of eQVzz/h, for the isotope's tabulated quadrupole moment Q (Stone, IAEA, INDC(NDS)-0833, 2021). A site's number counts its element's sites in the structure's order.", "Our tests had no ²H. Where water or a CH₃, NH₃ or NH₄ group turns, a measured coupling is an average, and can be far smaller.", "The remaining notes are on the crystal's structure and ground state.", "In a crystal of molecules, the gap in r²SCAN+rVV10 was typically 35 to 45% narrower than by G₀W₀ in our tests."], "caution": "Some of these results are doubtful; see the notes after them.", "structure": {"cell": {"a": 20.804, "b": 5.479, "c": 10.22, "beta": 112.92}, "sites": [["C", "4c", 0.0193, 0, 0.2141], ["C", "4c", 0.0439, 0.0376, 0.374], ["C", "4c", 0.064, 0.807, 0.1827], ["C", "4c", 0.1157, 0.4787, 0.8211], ["C", "4c", 0.1218, 0.1042, 0.4417], ["C", "4c", 0.131, 0.4897, 0.9662], ["C", "4c", 0.1376, 0.6639, 0.7548], ["C", "4c", 0.1411, 0.8818, 0.2413], ["C", "4c", 0.1684, 0.6859, 0.047], ["C", "4c", 0.1662, 0.9309, 0.3986], ["C", "4c", 0.174, 0.8618, 0.8348], ["C", "4c", 0.1876, 0.6987, 0.2054], ["C", "4c", 0.1891, 0.8732, 0.9796], ["H", "4c", 0.0138, 0.1809, 0.3987], ["H", "4c", 0.0356, 0.945, 0.83], ["H", "4c", 0.0231, 0.1726, 0.163], ["H", "4c", 0.0348, 0.8695, 0.4224], ["H", "4c", 0.0473, 0.7758, 0.0689], ["H", "4c", 0.0586, 0.6322, 0.2297], ["H", "4c", 0.0878, 0.3221, 0.7607], ["H", "4c", 0.1152, 0.3425, 0.0179], ["H", "4c", 0.1293, 0.2845, 0.4031], ["H", "4c", 0.1274, 0.6529, 0.6424], ["H", "4c", 0.1413, 0.1116, 0.5575], ["H", "4c", 0.1448, 0.0592, 0.1944], ["H", "4c", 0.1921, 1.006, 0.7854], ["H", "4c", 0.2187, 1.0265, 0.0413], ["H", "4c", 0.221, 0.4433, 0.3507], ["H", "4c", 0.2414, 0.7671, 0.2554], ["O", "4c", 0.1828, 0.4634, 0.258], ["O", "4c", 0.219, 0.8365, 0.484]], "relaxed_in": "r²SCAN+rVV10", "starting_structure": "a measured one from the Crystallography Open Database"}, "values": {"sites": {"C1": {"Vzz_1e21_V_per_m2": -0.6, "asymmetry": 0.37}, "C2": {"Vzz_1e21_V_per_m2": 0.77, "asymmetry": 0.41}, "C3": {"Vzz_1e21_V_per_m2": 0.84, "asymmetry": 0.81}, "C4": {"Vzz_1e21_V_per_m2": 2.92, "asymmetry": 0.19}, "C5": {"Vzz_1e21_V_per_m2": -0.73, "asymmetry": 0.43}, "C6": {"Vzz_1e21_V_per_m2": 2.85, "asymmetry": 0.06}, "C7": {"Vzz_1e21_V_per_m2": 2.75, "asymmetry": 0.23}, "C8": {"Vzz_1e21_V_per_m2": -0.59, "asymmetry": 0.52}, "C9": {"Vzz_1e21_V_per_m2": 2.9, "asymmetry": 0.32}, "C10": {"Vzz_1e21_V_per_m2": 5.73, "asymmetry": 0.22}, "C11": {"Vzz_1e21_V_per_m2": 2.99, "asymmetry": 0.13}, "C12": {"Vzz_1e21_V_per_m2": 3.05, "asymmetry": 0.22}, "C13": {"Vzz_1e21_V_per_m2": 2.87, "asymmetry": 0.07}, "H1": {"Vzz_1e21_V_per_m2": 2.78, "asymmetry": 0.02, "isotope": "2H", "quadrupole_coupling_size_MHz": 0.192, "highest_NQR_line_MHz": 0.145}, "H2": {"Vzz_1e21_V_per_m2": 2.71, "asymmetry": 0.02, "isotope": "2H", "quadrupole_coupling_size_MHz": 0.187, "highest_NQR_line_MHz": 0.141}, "H3": {"Vzz_1e21_V_per_m2": 2.69, "asymmetry": 0.02, "isotope": "2H", "quadrupole_coupling_size_MHz": 0.186, "highest_NQR_line_MHz": 0.141}, "H4": {"Vzz_1e21_V_per_m2": 2.72, "asymmetry": 0.01, "isotope": "2H", "quadrupole_coupling_size_MHz": 0.188, "highest_NQR_line_MHz": 0.142}, "H5": {"Vzz_1e21_V_per_m2": 2.77, "asymmetry": 0.03, "isotope": "2H", "quadrupole_coupling_size_MHz": 0.192, "highest_NQR_line_MHz": 0.145}, "H6": {"Vzz_1e21_V_per_m2": 2.72, "asymmetry": 0.0, "isotope": "2H", "quadrupole_coupling_size_MHz": 0.188, "highest_NQR_line_MHz": 0.141}, "H7": {"Vzz_1e21_V_per_m2": 2.91, "asymmetry": 0.06, "isotope": "2H", "quadrupole_coupling_size_MHz": 0.201, "highest_NQR_line_MHz": 0.154}, "H8": {"Vzz_1e21_V_per_m2": 2.92, "asymmetry": 0.05, "isotope": "2H", "quadrupole_coupling_size_MHz": 0.202, "highest_NQR_line_MHz": 0.154}, "H9": {"Vzz_1e21_V_per_m2": 2.63, "asymmetry": 0.01, "isotope": "2H", "quadrupole_coupling_size_MHz": 0.182, "highest_NQR_line_MHz": 0.137}, "H10": {"Vzz_1e21_V_per_m2": 2.91, "asymmetry": 0.07, "isotope": "2H", "quadrupole_coupling_size_MHz": 0.201, "highest_NQR_line_MHz": 0.154}, "H11": {"Vzz_1e21_V_per_m2": 2.79, "asymmetry": 0.03, "isotope": "2H", "quadrupole_coupling_size_MHz": 0.193, "highest_NQR_line_MHz": 0.146}, "H12": {"Vzz_1e21_V_per_m2": 2.55, "asymmetry": 0.03, "isotope": "2H", "quadrupole_coupling_size_MHz": 0.176, "highest_NQR_line_MHz": 0.133}, "H13": {"Vzz_1e21_V_per_m2": 2.95, "asymmetry": 0.06, "isotope": "2H", "quadrupole_coupling_size_MHz": 0.204, "highest_NQR_line_MHz": 0.156}, "H14": {"Vzz_1e21_V_per_m2": 2.8, "asymmetry": 0.07, "isotope": "2H", "quadrupole_coupling_size_MHz": 0.194, "highest_NQR_line_MHz": 0.149}, "H15": {"Vzz_1e21_V_per_m2": 3.47, "asymmetry": 0.17, "isotope": "2H", "quadrupole_coupling_size_MHz": 0.24, "highest_NQR_line_MHz": 0.19}, "H16": {"Vzz_1e21_V_per_m2": 2.58, "asymmetry": 0.07, "isotope": "2H", "quadrupole_coupling_size_MHz": 0.179, "highest_NQR_line_MHz": 0.137}, "O1": {"Vzz_1e21_V_per_m2": -16.3, "asymmetry": 0.99, "isotope": "17O", "quadrupole_coupling_size_MHz": 10.1, "highest_NQR_line_MHz": 2.67}, "O2": {"Vzz_1e21_V_per_m2": -17.4, "asymmetry": 0.25, "Vzz_axis": "at 88° to its shortest bond (to C)", "isotope": "17O", "quadrupole_coupling_size_MHz": 10.8, "highest_NQR_line_MHz": 3.2}}}, "ground_state": {"method": "r²SCAN+rVV10", "program": "dft", "energy_above_hull_meV_per_atom": 138, "magnetic_order": "none"}, "notes_on_the_results": {"notes": ["By Löwdin's projections, O1's p orbital along the axis of Vzz holds 1.92 electrons, and the two across it 1.50 each on average; O2's p orbital along the axis of Vzz holds 1.85 electrons, and the two across it 1.44 each on average. These counts move charge from anions to cations, so they compare only between sites with like neighbours, and to about 0.03 electron. In our tests such counts followed large changes of a gradient, but not always those of about 10%.", "Where the asymmetry is near 1, Vzz's sign and axis say little.", "The remaining notes are on the crystal's structure and ground state.", "Its volume ends 7% smaller than in the measured structure from which it began. The calculation leaves out thermal and zero-point expansion."]}, "run_times": {"this_property": ["r²SCAN+rVV10 single point with electric field gradients (62 atoms, 80 k-points): 31 s on 16 vCPUs (Intel Xeon).", "r²SCAN+rVV10 single point (62 atoms, 80 k-points): 47 s on 16 vCPUs (Intel Xeon).", "Together these used 21 vCPU-minutes."]}}